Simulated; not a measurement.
{"formula": "Fe5Al8", "space_group": "I-43m", "property": "lattice thermal conductivity", "of": {"temperature_K": 300}, "method": {"name": "the phonons' Boltzmann equation with three-phonon, four-phonon and isotope scattering but none by electrons or spins, and wave-like tunnelling between branches, on forces from r²SCAN", "program": "The DFT code, phono3py 4.13 and FourPhonon 1.3, with our own scripts for the force constants", "known_error": "In our test on six metals, against the lattice's part in published calculations that have the electrons' scattering, three came within 15% and three were about 2 to 4 times too high, and four carbides and nitrides that we checked for their high values were 4 to 9 times too high."}, "notes": ["The conductivity is a mean over directions, for the perfect lattice as it is at 0 K, whether or not that survives to this temperature.", "The force constants were fitted to the forces in 24 randomly displaced supercells, without the long-range forces of Born charges, which need a gap.", "The forces are those of the antiferromagnetic state that was calculated, at 0 K. Heat that the spins carry is left out, and so is their scattering of phonons. That scattering would lower the lattice's part, above all where the spins are disordered.", "In r²SCAN the crystal has no gap, or one of under 0.1 eV. Heat that electrons carry, which is most of a good metal's, is left out, and so is their scattering of phonons. In our test, InAs, InSb and black phosphorus, whose calculated gaps are under 0.1 eV, came within 13% of their measured conductivities. Cu, TiC and θ-TaN came within 15% of the lattice's part in published calculations that have that scattering, but W was 4 times as high. Al was about 2 to 3.5 times as high as published even without it. TiN, HfN, TaC and NbC, which were checked for their high values, were 4 to 9 times as high as published lattice parts.", "The strongest bonds set the cubic forces' share, which says little of a loosely held atom.", "The carriers' medians are weighted by the heat that each mode carries, and that of the free path needn't be the product of the other two. These medians follow whichever modes still carry the heat, so more scattering can raise them.", "Branches are counted from the lowest at each wavevector.", "The phonons' mesh has 343 wavevectors, and a listed mode's share of the heat is that of all its equivalent wavevectors together. The modes nearest Γ also stand for the longer waves that the mesh misses, so their shares, and those of the lowest frequencies, depend on the mesh.", "Tunnelling between branches is in the conductivity, and is left out of the shares of the heat and of the medians. Tunnelling isn't calculated again for any figure in grains, with one isotope or without four-phonon scattering.", "The grains' walls are taken to scatter every phonon.", "The heat capacity and the diffusivity too are the vibrations' alone.", "The supercells' electrons are smeared by 0.2 eV, which weakens any anomaly that comes from the Fermi surface.", "Wavevectors q are in the reciprocal axes of the conventional cell.", "The remaining notes are on the crystal's structure and ground state.", "r²SCAN puts the magnetic metals Cr, Fe and Co too low in energy beside many of their compounds, so one that has been made can seem unstable, most of all where that element is among its competing phases.", "r²SCAN can give a metal moments that are too large, or that the real one lacks, and can choose the wrong order."], "values": {"conductivity_W_per_m_K": 2.0, "isotopically_pure_conductivity_W_per_m_K": 2.0, "conductivity_in_100_nm_grains_W_per_m_K": 1.8, "lattice_thermal_diffusivity_mm2_per_s": 0.72, "isochoric_heat_capacity_MJ_per_m3_K": 2.76, "heat_carriers": {"median_free_path_nm": 3.9, "median_speed_km_per_s": 2.9, "median_lifetime_ps": 1.4, "percent_of_heat_capacity_that_carries_half_the_heat": 1.2}, "frequency_below_which_heat_is_carried_cm-1": {"50%": 73, "90%": 313}, "percent_of_heat_by_frequency_cm-1": {"0 to 50": 36, "50 to 100": 26, "100 to 150": 11, "150 to 200": 6, "200 to 250": 5, "250 to 300": 4, "300 to 350": 7, "350 to 400": 5, "over 400": 1}, "percent_of_heat_by_branch": {"1": 6, "2": 27, "3": 6, "4": 12, "5": 9, "6": 2, "7 to 78": 38}, "modes_that_carry_the_most_heat": [{"branch": 2, "at": "q = (1/7, 1/7, 0)", "equivalent_wavevectors": 12, "frequency_cm-1": 29, "speed_km_per_s": 3.8, "lifetime_ps": 22, "percent_of_heat": 18.4}, {"branch": 4, "at": "q = (1/7, 1/7, 0)", "equivalent_wavevectors": 12, "frequency_cm-1": 47, "speed_km_per_s": 5.5, "lifetime_ps": 4.6, "percent_of_heat": 8.5}, {"branch": 5, "at": "q = (2/7, 0, 0)", "equivalent_wavevectors": 6, "frequency_cm-1": 73, "speed_km_per_s": 6.3, "lifetime_ps": 5.8, "percent_of_heat": 5.8}, {"branch": 2, "at": "q = (2/7, 1/7, 1/7)", "equivalent_wavevectors": 24, "frequency_cm-1": 45, "speed_km_per_s": 3.1, "lifetime_ps": 3.7, "percent_of_heat": 3.3}, {"branch": 7, "at": "q = (3/7, 1/7, 0)", "equivalent_wavevectors": 24, "frequency_cm-1": 113, "speed_km_per_s": 4.6, "lifetime_ps": 1.4, "percent_of_heat": 2.4}, {"branch": 1, "at": "q = (2/7, 1/7, 1/7)", "equivalent_wavevectors": 24, "frequency_cm-1": 42, "speed_km_per_s": 2.9, "lifetime_ps": 3.0, "percent_of_heat": 2.3}, {"branch": 3, "at": "q = (3/7, 2/7, 1/7)", "equivalent_wavevectors": 48, "frequency_cm-1": 69, "speed_km_per_s": 2.8, "lifetime_ps": 1.4, "percent_of_heat": 1.7}, {"branch": 7, "at": "q = (2/7, 1/7, 1/7)", "equivalent_wavevectors": 24, "frequency_cm-1": 99, "speed_km_per_s": 4.2, "lifetime_ps": 0.95, "percent_of_heat": 1.6}], "heat_capacity_weighted_anharmonic_linewidth_percent_of_frequency": 3.1, "cubic_forces_at_classical_thermal_displacements_percent_of_harmonic": 15, "four_phonon_percent_of_heat_carrying_phonons_scattering": 7, "tunnelling_percent_of_conductivity": 38}, "structure": {"cell": {"a": 8.81}, "sites": [["Fe", "8c", 0.1688, 0.1688, 0.1688], ["Fe", "12e", 0.3593, 0, 0], ["Al", "8c", 0.3944, 0.3944, 0.3944], ["Al", "24g", 0.1893, 0.1893, 0.4621]], "relaxed_in": "r²SCAN", "starting_structure": "a calculated one from the Materials Project"}, "ground_state": {"method": "r²SCAN", "program": "dft", "energy_above_hull_meV_per_atom": 44, "magnetic_order": "antiferromagnetic"}, "notes_on_the_results": {"notes": ["The conductivity would be 6% higher without four-phonon scattering, and unchanged in the relaxation-time approximation.", "Our own correction for the longest sound waves, which phono3py's mesh samples poorly, gives 9% of the conductivity.", "A separate calculation of its harmonic spectrum, by frozen waves, found no imaginary mode at its own wavevectors."]}, "run_times": {"this_property": ["Drawing of randomly displaced supercells: 3 s on 4 vCPUs (AMD EPYC).", "r²SCAN single point, 22 runs (spin-polarised): from 2.5 min (208 atoms, 2×2×2 k-mesh) to 6.1 min (208 atoms, 12 k-points) on 16 vCPUs (AMD EPYC), summing to 91 min.", "r²SCAN single point, 6 runs (260 atoms, spin-polarised): from 4.7 min (12 k-points) to 7.4 min (18 k-points) on 32 vCPUs (AMD EPYC), summing to 35 min.", "phono3py and FourPhonon, phonon Boltzmann transport with three-phonon scattering and randomly sampled four-phonon processes, after a fit of force constants to given forces (26 atoms, 343 three-phonon q-points): 3.9 min on 16 vCPUs (AMD EPYC).", "Together these used 44 vCPU-hours."]}}